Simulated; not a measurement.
{"formula": "K2SiSe3", "space_group": "C2/m", "property": "effective masses", "method": {"name": "r²SCAN+rVV10 without spin–orbit coupling or phonons, as the bare bands' conductivity masses, averaged over each edge's carriers at 300 K", "program": "The DFT code and BoltzTraP2 26.3.1", "known_error": "In our tests against HSE06 with spin–orbit coupling, r²SCAN's mean masses were 8% off for the electrons of 12 semiconductors and 13% off for the holes of nine, which were mostly too light."}, "notes": ["A carrier's mass is the harmonic mean over directions.", "The distance to the next band is the least at one k-point, among the states within 0.1 eV of the edge.", "Coordinates of k are in the reciprocal axes of the conventional cell.", "The remaining notes are on the crystal's structure and ground state.", "The gap in r²SCAN+rVV10 is typically 20 to 30% too narrow, by our tests."], "structure": {"cell": {"a": 13.342, "b": 6.889, "c": 9.555, "beta": 124.6}, "sites": [["K", "4i", 0.0866, 0, 0.3713], ["K", "4i", 0.3123, 0, 0.1846], ["Si", "4i", 0.3794, 0, 0.8148], ["Se", "4g", 0, 0.2486, 0], ["Se", "4i", 0.1986, 0, 0.7755], ["Se", "4i", 0.3854, 0, 0.5874]], "relaxed_in": "r²SCAN+rVV10", "starting_structure": "a calculated one, made by putting other elements into a structure from the Materials Project or the Crystallography Open Database and relaxing it with the learned potential PET-OMat"}, "values": {"electron_mass_mₑ": 0.8, "electron_masses_by_direction_mₑ": {"along b": 0.57, "at 22° from [101]": 0.63, "along [10−1]": 2.4}, "electron_density_of_states_mass_mₑ": 0.92, "effective_density_of_conduction_states_at_300_K_per_cm3": 2.2e+19, "conduction_bottom_at": "zone-boundary point k = (1, 0, −0.5)", "distance_to_the_next_conduction_band_eV": 1.08, "hole_mass_mₑ": 1.8, "hole_masses_by_direction_mₑ": {"along b": 1.4, "at 8° from the normal to the ab plane": 1.6, "at 8° from a": 3.6}, "hole_density_of_states_mass_mₑ": 1.8, "effective_density_of_valence_states_at_300_K_per_cm3": 5.9e+19, "valence_top_at": "Γ", "distance_to_the_next_valence_band_eV": 0.08}, "ground_state": {"method": "r²SCAN+rVV10", "program": "dft", "energy_above_hull_meV_per_atom": 0, "magnetic_order": "none"}, "run_times": {"this_property": ["r²SCAN+rVV10 single point with band energies, 5 runs (12 atoms, 30 k-points): from 16 s (bands at 46 k-points) to 48 s (bands at 320 k-points) on 16 vCPUs (Intel Xeon), summing to 2.3 min.", "BoltzTraP2, band interpolation and Boltzmann transport (12 atoms, 5 bands, 530 irreducible k-points): 4 s on 4 vCPUs (Intel Xeon).", "Together these used 37 vCPU-minutes."]}}